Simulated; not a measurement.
{"formula": "Na2B2Se7", "space_group": "C2/c", "property": "refractive index and optical absorption", "method": {"name": "r²SCAN by independent particles, moved to HSE06's gap, without excitons, local fields, phonons or spin–orbit coupling", "program": "dft", "known_error": "In our tests on 54 crystals with direct gaps over 1.2 eV, it missed the refractive index measured below the gap by 3% on average, while Abbe numbers were about a quarter too high, and absorption near the edge was often only half the measured."}, "notes": ["The onsets share the error of HSE06's gap. In our tests on 150 semiconductors to which it gave 1 to 4 eV, HSE06 missed the measured gap by 0.3 eV on average, and was up to about 1 eV too narrow in ionic ones.", "The remaining notes are on the crystal's structure and ground state.", "The gap in r²SCAN is typically 20 to 30% too narrow, by our tests."], "structure": {"cell": {"a": 14.981, "b": 6.766, "c": 11.95, "beta": 119.25}, "sites": [["Na", "8f", 0.1081, 0.2193, 0.0402], ["B", "8f", 0.1175, 0.2824, 0.3501], ["Se", "4e", 0, 0.4795, 0.25], ["Se", "8f", 0.0868, 0.003, 0.2753], ["Se", "8f", 0.1227, 0.3172, 0.5224], ["Se", "8f", 0.2378, 0.3886, 0.3323]], "relaxed_in": "r²SCAN", "starting_structure": "a measured one from the Crystallography Open Database"}, "values": {"refractive_index_at_long_wavelengths": 2.39, "electronic_permittivity": 5.73, "refractive_index_at_589_nm": 2.59, "refractive_index_at_589_nm_by_polarisation": {"along b": 2.33, "at 21° from c": 2.41, "at 51° from a": 2.97}, "birefringence_at_long_wavelengths": 0.455, "birefringence_at_589_nm": 0.638, "abbe_number": null, "onset_of_direct_absorption_at_1_per_μm_eV": 2.73, "onset_above_band_gap_eV": 0.25, "onset_of_direct_absorption_at_10_per_μm_eV": 3.08, "direct_absorption_at_589_nm_per_μm": 0, "efficiency_of_an_ideal_solar_cell_0.5_μm_thick_by_direct_absorption_percent": 7.6}, "ground_state": {"method": "r²SCAN", "program": "dft", "energy_above_hull_meV_per_atom": 0, "magnetic_order": "none"}, "notes_on_the_results": {"notes": ["Every transition is moved up by 0.67 eV, which makes the least direct gap 2.60 eV, as in HSE06. The band gap in HSE06 is 2.48 eV, and without phonons nothing is absorbed between the two.", "The transition across r²SCAN's least direct gap, at Γ, is forbidden or nearly so: its Kane energy 2|p|²/m is under 0.01 eV. The first transition at that point whose mean Kane energy is 1 eV or more lies 0.57 eV higher.", "Some polarisation reaches 1 per μm at 2.70 eV, and at 2.87 eV all of them do, a spread of 0.17 eV. The first polarisation lies nearly perpendicular to the ab plane and the last along b, 90° apart.", "Up to 10 eV, the mean ε₂, smoothed by 0.1 eV, has peaks of 5.0 at 3.5 eV and 8.4 at 7.1 eV.", "The mean index rises by 0.2159 from 656 to 486 nm, for an Abbe number of 7.4, which doesn't count, since the crystal absorbs at or near those wavelengths.", "Sunlight (AM1.5G) offers 6.4 mA/cm² above the band gap of 2.48 eV, of which a film 500 nm thick on a mirror, with no reflection at its front, absorbs 3.8 by direct transitions. With only the radiative loss of a perfect absorber with that gap, a film's efficiency would be 7.6%."]}, "run_times": {"this_property": ["HSE06 single point with band energies (22 atoms, 24 k-points, bands at 5 k-points): 63 s on 32 vCPUs (Intel Xeon).", "r²SCAN single point with independent-particle optics (22 atoms, 30 k-points, 233 bands, k·p interpolation between the k-points): 2.3 min on 4 vCPUs (AMD EPYC).", "r²SCAN single point with independent-particle optics (22 atoms, 30 k-points, 1 k-point for the optics, 38 empty bands): 41 s on 4 vCPUs (AMD EPYC).", "Together these used 46 vCPU-minutes."]}}